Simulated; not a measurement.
{"formula": "Ti2FeIr2AgAl2", "space_group": "P-4m2", "property": "electric field gradients and quadrupole couplings", "method": {"name": "r²SCAN", "program": "dft", "known_error": "These runs use the DFT code's usual PAW data, as the ground state did."}, "notes": ["The gradients are for atoms at rest. Vzz is the tensor's principal value of largest size. A coupling is the size of eQVzz/h, for the isotope's tabulated quadrupole moment Q (Stone, IAEA, INDC(NDS)-0833, 2021). A site's number counts its element's sites in the structure's order.", "Spin–orbit coupling is left out, which can move the gradients at and beside Ir. In our tests it moved some heavy elements' by next to nothing, and Bi's in Bi₂Se₃ by over half.", "The gradients are those of the magnetic state, whose order, uneven filling of the orbitals or slight distortion can give a site a gradient or an asymmetry that the structure's symmetry forbids. Where it makes a site's atoms differ, the largest is given. An NQR line leaves out the hyperfine field of that order, which would split it.", "The remaining notes are on the crystal's structure and ground state.", "r²SCAN puts the magnetic metals Cr, Fe and Co too low in energy beside many of their compounds, so one that has been made can seem unstable, most of all where that element is among its competing phases.", "r²SCAN can give a metal moments that are too large, or that the real one lacks, and can choose the wrong order."], "caution": "Some of these results are doubtful; see the notes after them.", "structure": {"cell": {"a": 4.297, "c": 6.218}, "sites": [["Ti", "2g", 0, 0.5, 0.2344], ["Fe", "1a", 0, 0, 0], ["Ir", "1b", 0.5, 0.5, 0], ["Ir", "1d", 0, 0, 0.5], ["Ag", "1c", 0.5, 0.5, 0.5], ["Al", "2g", 0, 0.5, 0.7588]], "relaxed_in": "r²SCAN", "starting_structure": "a calculated one from the Open Quantum Materials Database"}, "values": {"sites": {"Ti": {"Vzz_1e21_V_per_m2": -0.73, "asymmetry": 0.63, "isotope": "49Ti", "quadrupole_coupling_size_MHz": 4.38, "highest_NQR_line_MHz": 0.9}, "Fe": {"Vzz_1e21_V_per_m2": -0.16, "asymmetry": 0.0}, "Ir1": {"Vzz_1e21_V_per_m2": 7.93, "asymmetry": 0.0, "Vzz_axis": "along c", "isotope": "191Ir", "quadrupole_coupling_size_MHz": 156, "highest_NQR_line_MHz": 78.2}, "Ir2": {"Vzz_1e21_V_per_m2": -7.9, "asymmetry": 0.0, "Vzz_axis": "along c", "isotope": "191Ir", "quadrupole_coupling_size_MHz": 156, "highest_NQR_line_MHz": 77.9}, "Ag": {"Vzz_1e21_V_per_m2": 1.48, "asymmetry": 0.0}, "Al": {"Vzz_1e21_V_per_m2": -0.4, "asymmetry": 0.35, "isotope": "27Al", "quadrupole_coupling_size_MHz": 1.41, "highest_NQR_line_MHz": 0.413}}}, "ground_state": {"method": "r²SCAN", "program": "dft", "energy_above_hull_meV_per_atom": 90, "magnetic_order": "antiferromagnetic"}, "notes_on_the_results": {"notes": ["At Ir1, a coarser mesh of k-points changes the gradient by 10%.", "By Löwdin's projections in the DFT code, Ir1's d orbitals hold 8.07 electrons, and dxy + dx²−y² − (dxz + dyz)/2 − dz² is −0.07, with z along the axis of Vzz; Ir2's d orbitals hold 8.15 electrons, and dxy + dx²−y² − (dxz + dyz)/2 − dz² is +0.06, with z along the axis of Vzz. These counts move charge from anions to cations, so they compare only between sites with like neighbours, and to about 0.03 electron. A positive imbalance makes Vzz more positive, but uneven p orbitals, which aren't counted, often outweigh it.", "The gradient at Ir1 and Ir2 is less sure than the known error says.", "At Ti, Fe, Ag and Al, a coarser mesh of k-points may change the gradient by up to a quarter, or by 0.04 × 10²¹ V/m² where it is small."]}, "run_times": {"this_property": ["r²SCAN single point with electric field gradients (16 atoms, 810 k-points, spin-polarised): 90 s on 16 vCPUs (Intel Xeon).", "r²SCAN single point with electric field gradients on a coarser k-mesh as a check (16 atoms, 392 k-points, spin-polarised): 3.4 min on 4 vCPUs (Intel Xeon).", "r²SCAN single point (16 atoms, 392 k-points, spin-polarised): 61 s on 16 vCPUs (AMD EPYC).", "Together these used 54 vCPU-minutes."]}}